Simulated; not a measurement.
{"formula": "Y2SiO5", "space_group": "P2_1/c", "property": "phonon spectrum", "method": {"name": "harmonic phonons by finite displacements in r²SCAN", "program": "The DFT code for the forces and phonopy 4.13 for the interpolation, with our own scripts for the force constants and sums", "known_error": "In our tests of r²SCAN on insulators without moments, the highest optical frequency at Γ, without any longitudinal shift, was typically 1.3% from the measured one (91 crystals) and the entropy at 298 K 1.2% (62), with nine in ten within about 6 and 4%, but one soft polar mode was 30% too low."}, "notes": ["The force constants are from frozen waves at 8 distinct wavevectors, on a superlattice that is at least 13 Å across.", "The LO–TO splitting is from Born charges and ε∞ found by perturbation theory with r²SCAN.", "The optical frequencies at Γ are without the shift of the longitudinal modes.", "The sums over the modes are given whether or not the crystal survives to each temperature, and leave out anharmonicity and thermal expansion.", "An instability between the calculated wavevectors could be missed, as could a weak one to a uniform strain.", "The Debye temperature is that of a Debye spectrum with the same mean frequency, and can lie far from the usual one, which rests on the sound waves.", "The dispersion's lines are in the reciprocal axes of the conventional cell, and run from Γ up to the wave that doubles the primitive cell. A point with * is interpolated, which is least sure for the lowest branches, and can make a real mode imaginary. At ζ = 0 the longitudinal modes have their shift for that direction. Only the lowest and the highest modes are listed, and … stands for the rest.", "Wavevectors q are in the reciprocal axes of the conventional cell.", "The remaining notes are on the crystal's structure and ground state.", "The gap in r²SCAN is typically 20 to 30% too narrow, by our tests."], "caution": "The crystal's structure or ground state is in some doubt; see the notes after the results.", "values": {"has_imaginary_modes": false, "highest_frequency_cm-1": 1074, "optical_frequencies_at_gamma_cm-1": [74, 83, 113, 114, 121, 127, 130, 132, 139, 141, 143, 144, 149, 151, 161, 173, 185, 186, 192, 193, 208, 212, 218, 218, 223, 225, 233, 235, 246, 249, 249, 250, 259, 259, 260, 263, 279, 285, 293, 293, 298, 301, 305, 315, 323, 346, 349, 364, 366, 372, 383, 384, 385, 405, 417, 421, 430, 433, 460, 461, 461, 463, 472, 484, 489, 491, 499, 506, 528, 536, 551, 553, 555, 566, 571, 575, 588, 836, 843, 845, 855, 868, 872, 879, 881, 922, 927, 930, 954, 1003, 1018, 1033, 1044], "highest_longitudinal_frequency_at_gamma_cm-1": 1068, "frequencies_at_zone_boundary_cm-1": {"q = (1/2, 0, 0)": [49, 51, 82, 84, 95, 97, 116, 117, 125, 125, 127, 134, 142, 145, 148, 151, 157, 167, 175, 175, 185, 195, 198, 204, 204, 205, 210, 211, 215, 234, 240, 241, 243, 252, 256, 259, 267, 276, 277, 277, 290, 296, 298, 302, 308, 318, 324, 330, 336, 350, 358, 361, 385, 387, 397, 405, 406, 410, 422, 433, 444, 445, 455, 467, 472, 474, 482, 494, 497, 526, 526, 527, 534, 550, 559, 564, 570, 571, 582, 584, 843, 846, 849, 849, 872, 873, 880, 886, 917, 932, 959, 972, 1004, 1020, 1043, 1049], "q = (1/2, 1/2, 0)": [73, 73, 97, 97, 105, 105, 114, 114, 134, 134, 138, 138, 148, 148, 162, 162, 165, 165, 170, 170, 188, 188, 198, 198, 212, 212, 220, 220, 224, 224, 235, 235, 241, 241, 265, 265, 269, 269, 281, 281, 289, 289, 299, 299, 304, 304, 320, 320, 341, 341, 363, 363, 393, 393, 399, 399, 406, 406, 424, 424, 434, 434, 456, 456, 473, 473, 491, 491, 504, 504, 518, 518, 553, 553, 564, 564, 571, 571, 592, 592, 844, 844, 857, 857, 868, 868, 882, 882, 922, 922, 942, 942, 1007, 1007, 1074, 1074], "q = (0, 1/2, 0)": [79, 79, 90, 90, 112, 112, 127, 127, 136, 136, 137, 137, 141, 141, 153, 153, 162, 162, 175, 175, 180, 180, 194, 194, 208, 208, 216, 216, 230, 230, 241, 241, 251, 251, 260, 260, 270, 270, 278, 278, 289, 289, 301, 301, 311, 311, 326, 326, 338, 338, 364, 364, 381, 381, 398, 398, 412, 412, 432, 432, 448, 448, 450, 450, 474, 474, 480, 480, 504, 504, 517, 517, 543, 543, 570, 570, 576, 576, 584, 584, 843, 843, 853, 853, 869, 869, 882, 882, 925, 925, 943, 943, 1010, 1010, 1072, 1072], "q = (0, 0, 1/2)": [84, 84, 98, 98, 119, 119, 125, 125, 127, 127, 137, 137, 145, 145, 155, 155, 170, 170, 175, 175, 177, 177, 192, 192, 199, 199, 219, 219, 224, 224, 237, 237, 246, 246, 254, 254, 270, 270, 277, 277, 288, 288, 300, 300, 309, 309, 317, 317, 358, 358, 365, 365, 374, 374, 401, 401, 416, 416, 424, 424, 431, 431, 454, 454, 480, 480, 494, 494, 504, 504, 520, 520, 549, 549, 563, 563, 573, 573, 582, 582, 842, 842, 865, 865, 876, 876, 890, 890, 938, 938, 945, 945, 1009, 1009, 1040, 1040], "q = (0, 1/2, 1/2)": [84, 84, 104, 104, 111, 111, 114, 114, 129, 129, 143, 143, 146, 146, 158, 158, 180, 180, 180, 180, 194, 194, 202, 202, 210, 210, 215, 215, 226, 226, 232, 232, 253, 253, 260, 260, 273, 273, 276, 276, 288, 288, 298, 298, 299, 299, 313, 313, 357, 357, 363, 363, 382, 382, 383, 383, 410, 410, 424, 424, 441, 441, 442, 442, 487, 487, 492, 492, 497, 497, 526, 526, 551, 551, 565, 565, 575, 575, 580, 580, 845, 845, 864, 864, 876, 876, 881, 881, 927, 927, 939, 939, 1012, 1012, 1059, 1059], "q = (1/2, 1/2, 1/2)": [90, 90, 112, 112, 114, 114, 125, 125, 128, 128, 140, 140, 155, 155, 162, 162, 163, 163, 171, 171, 195, 195, 204, 204, 208, 208, 214, 214, 218, 218, 238, 238, 243, 243, 263, 263, 264, 264, 271, 271, 292, 292, 295, 295, 307, 307, 316, 316, 362, 362, 370, 370, 371, 371, 385, 385, 410, 410, 426, 426, 443, 443, 445, 445, 479, 479, 489, 489, 500, 500, 516, 516, 556, 556, 566, 566, 570, 570, 586, 586, 853, 853, 855, 855, 876, 876, 880, 880, 934, 934, 936, 936, 1009, 1009, 1059, 1059], "q = (1/2, 0, 1/2)": [91, 91, 100, 100, 111, 111, 119, 119, 126, 126, 132, 132, 144, 144, 153, 153, 166, 166, 175, 175, 181, 181, 188, 188, 210, 210, 216, 216, 225, 225, 240, 240, 254, 254, 257, 257, 262, 262, 282, 282, 290, 290, 296, 296, 299, 299, 320, 320, 353, 353, 369, 369, 384, 384, 400, 400, 411, 411, 423, 423, 428, 428, 463, 463, 478, 478, 486, 486, 510, 510, 516, 516, 549, 549, 562, 562, 565, 565, 591, 591, 849, 849, 860, 860, 877, 877, 896, 896, 925, 925, 945, 945, 1014, 1014, 1040, 1040]}, "dispersion_cm-1": {"(ζ, 0, 0)": {"ζ = 0": [0, 0, 0, 74, 83, 113, 114, 122, 127, 130, 132, 139, 141, 143, 145, 149, 151, "…", 978, 1003, 1018, 1044, 1049], "ζ = 1/4*": [32, 34, 62, 75, 87, 109, 110, 119, 123, 131, 135, 138, 139, 143, 148, "…", 975, 1004, 1019, 1044, 1049], "ζ = 1/2": [49, 51, 82, 84, 95, 97, 116, 117, 125, 125, 127, 134, 142, 145, 148, "…", 972, 1004, 1020, 1043, 1049]}, "(0, ζ, 0)": {"ζ = 0": [0, 0, 0, 74, 83, 114, 114, 121, 127, 130, 132, 139, 143, 144, 149, 149, 151, 161, "…", 954, 1018, 1033, 1044, 1068], "ζ = 1/4*": [42, 50, 81, 88, 103, 115, 121, 124, 129, 130, 132, 132, 142, 143, 144, "…", 951, 1012, 1019, 1060, 1072], "ζ = 1/2": [79, 79, 90, 90, 112, 112, 127, 127, 136, 136, 137, 137, 141, 141, 153, 153, 162, 162, 175, 175, 180, 180, 194, 194, 208, 208, 216, 216, 230, 230, "…", 882, 882, 925, 925, 943, 943, 1010, 1010, 1072, 1072]}, "(0, 0, ζ)": {"ζ = 0": [0, 0, 0, 74, 83, 113, 114, 124, 127, 130, 132, 139, 141, 143, 145, 149, 151, "…", 971, 1003, 1018, 1035, 1044], "ζ = 1/4*": [47, 50, 88, 97, 107, 108, 118, 123, 126, 134, 135, 140, 141, 142, 145, "…", 963, 1004, 1015, 1037, 1043], "ζ = 1/2": [83, 83, 98, 98, 119, 119, 125, 125, 127, 127, 137, 137, 145, 145, 155, 155, 170, 170, 175, 175, 177, 177, 192, 192, 199, 199, 219, 219, 224, 224, "…", 890, 890, 938, 938, 945, 945, 1009, 1009, 1040, 1040]}}, "density_of_states": {"bin_width_cm-1": 100, "percent_of_modes": [4, 21, 21, 12, 14, 12, 0, 0, 8, 4, 4]}, "mean_frequency_cm-1": 411, "mean_frequency_by_element_cm-1": {"Y": 188, "Si": 594, "O": 464}, "debye_temperature_of_the_mean_frequency_K": 788, "widest_gap_cm-1": 243, "branch_groups": [{"branches": 80, "range_cm-1": [0, 593], "kinetic_energy_percent": {"O": 61, "Y": 30}}, {"branches": 12, "range_cm-1": [836, 991], "kinetic_energy_percent": {"O": 74, "Si": 26}}, {"branches": 4, "range_cm-1": [1001, 1074], "kinetic_energy_percent": {"O": 59, "Si": 41}}], "zero_point_energy_meV_per_atom": 76.4, "vibrational_free_energy_meV_per_atom": {"50 K": 76, "100 K": 75, "200 K": 67, "298 K": 52, "600 K": -28, "1000 K": -187}, "vibrational_entropy_J_per_K_mol_atoms": {"50 K": 0.9, "100 K": 4.0, "200 K": 11.3, "298 K": 17.8, "600 K": 32.1, "1000 K": 44.0}, "isochoric_heat_capacity_J_per_K_mol_atoms": {"50 K": 2.3, "100 K": 7.2, "200 K": 14.2, "298 K": 18.0, "600 K": 22.5, "1000 K": 24.0}, "isochoric_specific_heat_at_298_K_J_per_g_K": 0.503, "mean_on_site_force_constant_N_per_m": {"Y": 229, "Si": 744, "O": 262}, "rms_displacement_along_one_axis_at_298_K_Å": {"Y": 0.067, "Si": 0.062, "O": 0.084}, "rms_displacement_along_one_axis_at_0_K_Å": {"Y": 0.035, "Si": 0.04, "O": 0.056}, "rms_displacement_by_axis_at_298_K_Å": {"Y": {"a": 0.068, "b": 0.066, "c": 0.065}, "Si": {"a": 0.061, "b": 0.062, "c": 0.063}, "O": {"a": 0.084, "b": 0.082, "c": 0.085}}}, "measured": ["Measured on Y2SiO5 (C2/c): highest zone-centre phonon 970.5 cm⁻¹ (infrared generalized ellipsometry)."], "structure": {"cell": {"a": 9.051, "b": 6.872, "c": 6.689, "beta": 106.13}, "sites": [["Y", "4e", 0.0268, 0.1253, 0.2325], ["Y", "4e", 0.3763, 0.1394, 0.0621], ["Si", "4e", 0.2995, 0.5884, 0.0277], ["O", "4e", 0.1153, 0.6352, 0.9922], ["O", "4e", 0.1139, 0.119, 0.94], ["O", "4e", 0.292, 0.0713, 0.3404], ["O", "4e", 0.3747, 0.0487, 0.728], ["O", "4e", 0.3961, 0.7188, 0.5216]], "relaxed_in": "r²SCAN", "starting_structure": "a calculated one from the Open Quantum Materials Database"}, "ground_state": {"method": "r²SCAN", "program": "dft", "energy_above_hull_meV_per_atom": 12, "magnetic_order": "none"}, "notes_on_the_results": {"notes": ["The zone's boundary is listed only where a wave doubles the cell. The softest mode there has 71% of its kinetic energy on Y and 23% on O, and moves the atoms mostly along c.", "The remaining notes are on the crystal's structure and ground state.", "The crystal lies 12 meV per atom above another structure of this formula, a measured one (COD 1542007) in space group C2/c."]}, "run_times": {"this_property": ["r²SCAN single point (32 atoms, 32 k-points): 38 s on 4 vCPUs (AMD EPYC).", "r²SCAN single point, 216 runs: from 10 s (32 atoms, 32 k-points) to 35 s (64 atoms, 16 k-points) on 16 vCPUs (AMD EPYC), summing to 79 min.", "r²SCAN DFPT permittivity and Born charges with their ground state (32 atoms, 24 k-points, further k-points of its own for the field's response): 18 s on 16 vCPUs (AMD EPYC).", "phonopy, phonon spectrum and thermal properties from given force constants (32 atoms): 27 s on 4 vCPUs (Intel Xeon).", "phonopy, phonon density of states from given force constants (32 atoms): 9 s on 4 vCPUs (Intel Xeon).", "phonopy, phonon dispersion from given force constants (32 atoms): 3 s on 4 vCPUs (Intel Xeon).", "Together these used 21 vCPU-hours."]}}